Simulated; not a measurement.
{"formula": "Y5Ir4Pd", "space_group": "P4/mmm", "property": "relaxed structure and formation energy", "method": {"name": "r²SCAN", "program": "our DFT code", "known_error": "On alloys and other crystals with few anions or none in our tests, it missed measured formation enthalpies by 0.05 eV per atom and volumes by 1.5% on average. Its competing phases and elements may have used any of our builds. Put on one zero, their energies agreed within 0.13 meV per atom in nine of ten, but about one magnetic run in fifty ended in another state."}, "notes": ["A learned potential took the relaxation's first steps, and DFT finished it. No distortion of lower symmetry was looked for, except any that an order of spins or orbitals brings, so the crystal may be unstable against one.", "The values with spin–orbit coupling rest on a further run, with no atom moved and the spins started along c. All the others leave it out. In our tests on six compounds, our DFT code and VASP differed by 0.01 eV per atom on average in the coupling's effect on the formation energy.", "The hull is built from a list of measured and predicted phases of these elements, in the same method. Most of those were relaxed by a learned potential and then loosely by DFT, which in a few left the potential's cell as it was.", "In our tests the cohesive energies of 22 transition metals missed by 0.4 eV per atom on average, and a compound carries its elements' errors in proportion.", "The states at the Fermi level are averaged over about 0.1 eV.", "A label such as Y1 counts that element's sites, in the structure's order.", "The formation energy is relative to hcp Y (ferromagnetic in r²SCAN, unlike the real metal; the moments lower that metal by about 40 meV per Y atom), fcc Ir and fcc Pd (ferromagnetic in r²SCAN, unlike the real metal; the moments lower that metal by about 10 meV per Pd atom).", "Our list of phases has no other structure of this formula, so none was compared."], "caution": "Some of these results are doubtful; see the notes after them.", "structure": {"cell": {"a": 3.379, "c": 17.708}, "sites": [["Y", "1a", 0, 0, 0], ["Y", "2g", 0, 0, 0.1975], ["Y", "2g", 0, 0, 0.394], ["Ir", "2h", 0.5, 0.5, 0.099], ["Ir", "2h", 0.5, 0.5, 0.2984], ["Pd", "1d", 0.5, 0.5, 0.5]], "relaxed_in": "r²SCAN", "before_relaxation": {"source": "a calculated one from the Alexandria database", "space_group": "P4/mmm", "cell": {"a": 3.409, "c": 17.716}, "sites": [["Y", "1a", 0, 0, 0], ["Y", "2g", 0, 0, 0.198], ["Y", "2g", 0, 0, 0.3949], ["Ir", "2h", 0.5, 0.5, 0.0992], ["Ir", "2h", 0.5, 0.5, 0.2988], ["Pd", "1d", 0.5, 0.5, 0.5]]}}, "values": {"formation_energy_eV_per_atom": -0.881, "energy_above_hull_meV_per_atom": 6, "cohesive_energy_eV_per_atom": 6.2, "band_gap_eV": 0.0, "states_at_fermi_level_per_eV_per_atom": 0.35, "unenhanced_sommerfeld_coefficient_mJ_per_K2_per_mol_of_atoms": 0.82, "density_g_per_cm3": 10.84, "volume_Å3_per_atom": 20.22, "magnetic_order": "ferromagnetic", "kind_of_order_is_decided_in_this_method": false, "net_moment_μB_per_formula_unit": 0.23, "formation_energy_with_spin_orbit_eV_per_atom": -0.86, "band_gap_with_spin_orbit_eV": 0.0, "states_at_fermi_level_with_spin_orbit_per_eV_per_atom": 0.35, "dimensions_of_bonding": 3, "is_polar": false, "nearest_neighbours_Å": {"Y–Ir": 2.93, "Y–Pd": 3.04}, "neighbours": {"Y1": "8 Ir at 2.96 Å and 6 Y (4 at 3.38 and 2 at 3.50 Å)", "Y2": "8 Ir (4 at 2.96 and 4 at 2.98 Å) and 6 Y (4 at 3.38, 1 at 3.48 and 1 at 3.50 Å)", "Y3": "4 Ir at 2.93 Å, 4 Pd at 3.04 Å and 5 Y (4 at 3.38 and 1 at 3.48 Å)", "Ir1": "8 Y at 2.96 Å and 4 Ir at 3.38 Å", "Ir2": "8 Y (4 at 2.93 and 4 at 2.98 Å) and 4 Ir at 3.38 Å", "Pd": "8 Y at 3.04 Å and 4 Pd at 3.38 Å"}, "shortest_distances_of_other_pairs_Å": {"Ir–Pd": 3.57}, "lowest_mixture_of_other_formulas": [{"formula": "Y4Ir3", "space_group": "R-3m", "share_of_atoms": 0.42, "formation_energy_eV_per_atom": -0.859, "structure_is_from": "Alexandria"}, {"formula": "Y2IrPd", "space_group": "Fm-3m", "share_of_atoms": 0.4, "formation_energy_eV_per_atom": -0.924, "structure_is_from": "the Materials Project"}, {"formula": "YIr2", "space_group": "Fd-3m", "share_of_atoms": 0.18, "formation_energy_eV_per_atom": -0.872, "structure_is_from": "the Materials Project"}], "energy_above_that_mixture_meV_per_atom": 6}, "notes_on_the_results": {"notes": ["Another state ties with parallel spins, which are shown by convention.", "The relaxed crystal is itself among the listed phases, one built by analogy with a form of Y₅Rh₄Pd.", "The magnetic order is undecided, since the lowest states are too close to rank with confidence. DFT often gives a metal weak moments that the real one lacks, so this one's may not be real.", "Spin–orbit coupling takes its largest spin moment from 0.22 to 0.15 μB."]}, "run_times": {"relaxation_and_ground_state": ["The learned potential PET-MAD, first guess at the structure, which DFT may not use (10 atoms): 14 s on 4 vCPUs (AMD EPYC).", "Our DFT code, r²SCAN single point, 10 runs: from 16 s (10 atoms, 162 k-points, light settings) to 94 s (20 atoms, 81 k-points, spin-polarised, light settings) on 4 vCPUs (Intel Xeon), summing to 7.6 min.", "Our DFT code, r²SCAN single point, 10 runs (spin-polarised): from 10 s (20 atoms, 128 k-points, light settings) to 64 s (20 atoms, 242 k-points) on 16 vCPUs, summing to 5.3 min.", "Our DFT code, r²SCAN relaxation, 2 runs (10 atoms): 13 s (256 k-points, spin-polarised, 6 steps) and 20 s (484 k-points, 4 steps) on 16 vCPUs.", "Our DFT code, r²SCAN single point with band energies (10 atoms, 484 k-points, bands at 126 k-points, spin-polarised): 28 s on 16 vCPUs (Intel Xeon).", "Our DFT code, r²SCAN single point with density of states (10 atoms, 98 k-points, 784-point k-mesh for the density of states, spin-polarised): 9 s on 16 vCPUs (AMD EPYC).", "Our DFT code, r²SCAN+SOC single point with density of states (10 atoms, 98 k-points, 784-point k-mesh for the density of states): 64 s on 16 vCPUs (Intel Xeon).", "Together these used 2.5 vCPU-hours."]}}